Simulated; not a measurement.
{"formula": "NbBO4", "space_group": "I-4", "property": "refractive index and optical absorption", "method": {"name": "r²SCAN by independent particles, moved to HSE06's gap, without excitons, local fields, phonons or spin–orbit coupling", "program": "dft", "known_error": "In our tests on 54 crystals with direct gaps over 1.2 eV, it missed the refractive index measured below the gap by 3% on average, while Abbe numbers were about a quarter too high, and absorption near the edge was often only half the measured."}, "notes": ["The onsets share the error of HSE06's gap. In our tests on 35 oxides of early transition metals to which it gave over 4 eV, HSE06's gap was always wider than the measured one, mostly an edge of absorption, by 1.0 eV on average.", "The remaining notes are on the crystal's structure and ground state.", "In a wide-gap oxide of Ti, V, Nb, Ta, Mo or W, the gap in r²SCAN is typically 0 to 15% below the measured edge of absorption, by our tests."], "values": {"refractive_index_at_long_wavelengths": 1.68, "electronic_permittivity": 2.82, "refractive_index_at_589_nm": 1.71, "birefringence_at_long_wavelengths": 0.0, "birefringence_at_589_nm": 0.0, "abbe_number": 34, "onset_of_direct_absorption_at_1_per_μm_eV": 6.21, "onset_above_band_gap_eV": 0.14, "onset_of_direct_absorption_at_10_per_μm_eV": 6.23, "direct_absorption_at_589_nm_per_μm": 0, "efficiency_of_an_ideal_solar_cell_0.5_μm_thick_by_direct_absorption_percent": 0.0}, "structure": {"cell": {"a": 5.292, "c": 7.581}, "sites": [["Nb", "2a", 0, 0, 0], ["B", "2c", 0, 0.5, 0.25], ["O", "8g", 0.0471, 0.2795, 0.139]], "relaxed_in": "r²SCAN", "starting_structure": "a calculated one from the Alexandria database"}, "ground_state": {"method": "r²SCAN", "program": "dft", "energy_above_hull_meV_per_atom": 161, "magnetic_order": "none"}, "notes_on_the_results": {"notes": ["Every transition is moved up by 1.13 eV, which makes the least direct gap 6.21 eV, as in HSE06. The band gap in HSE06 is 6.07 eV, and without phonons nothing is absorbed between the two.", "The transition across r²SCAN's least direct gap, at Γ, is weak: its Kane energy 2|p|²/m is 0.92 eV, as a mean over polarisations (1.4 across c and 0.00 along c). That is summed over the 2 transitions within about 0.03 eV of the lowest. The first transition at that point whose mean Kane energy is 1 eV or more lies 0.10 eV higher. But absorption is strong just above that gap, so the transition across the least direct gap doesn't describe the edge.", "Up to 13 eV, the mean ε₂, smoothed by 0.1 eV, has peaks of 4.7 at 6.6 eV, 4.9 at 8.4 eV and 1.7 at 12.2 eV.", "The remaining notes are on the crystal's structure and ground state.", "The crystal lies 161 meV per atom above another structure of this formula, a measured one (COD 9012847) in space group I4_1/amd."]}, "run_times": {"this_property": ["HSE06 single point with band energies (6 atoms, 4×4×4 k-mesh, bands at 2 k-points): 9 s on 16 vCPUs (AMD EPYC).", "r²SCAN single point with independent-particle optics (6 atoms, 144 k-points, 36-point k-mesh for the optics, 47 bands, k·p interpolation between the k-points): 19 s on 4 vCPUs (AMD EPYC).", "r²SCAN single point with independent-particle optics (6 atoms, 144 k-points, 1 k-point for the optics, 19 empty bands): 8 s on 4 vCPUs (AMD EPYC).", "Together these used 4.2 vCPU-minutes."]}}